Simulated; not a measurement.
{"formula": "C12H6N18ORb2", "space_group": "C2/c", "property": "refractive index and optical absorption", "method": {"name": "r²SCAN+rVV10 by independent particles, moved to HSE06's gap, without excitons, local fields, phonons or spin–orbit coupling", "program": "dft", "known_error": "In our tests on 54 crystals with direct gaps over 1.2 eV, it missed the refractive index measured below the gap by 3% on average, while Abbe numbers were about a quarter too high, and absorption near the edge was often only half the measured."}, "notes": ["Local fields, which are strong in a molecule or a molecular ion, would lower the index most along its bonds, and can halve the birefringence, though they hardly changed a carbonate's.", "Coordinates of k are in the reciprocal axes of the conventional cell.", "The remaining notes are on the crystal's structure and ground state.", "The gap in r²SCAN+rVV10 is typically 20 to 30% too narrow, by our tests."], "structure": {"cell": {"a": 19.989, "b": 5.003, "c": 21.23, "beta": 110.49}, "sites": [["Rb", "8f", 0.0928, 0.1686, 0.2175], ["C", "8f", 0.0206, 0.2833, 0.4528], ["C", "8f", 0.1222, 0.0703, 0.881], ["C", "8f", 0.1393, 0.3385, 0.5159], ["C", "8f", 0.2115, 0.102, 0.6135], ["C", "8f", 0.2289, 0.3646, 0.7949], ["C", "8f", 0.2382, 0.0577, 0.426], ["O", "4e", 0, 0.53, 0.25], ["N", "8f", 0.0378, 0.2021, 0.0643], ["N", "8f", 0.0639, 0.0567, 0.8426], ["N", "8f", 0.0819, 0.3973, 0.465], ["N", "8f", 0.1469, 0.1451, 0.5623], ["N", "8f", 0.1791, 0.3206, 0.747], ["N", "8f", 0.185, 0.1008, 0.9274], ["N", "8f", 0.1984, 0.4848, 0.5226], ["N", "8f", 0.2123, 0.0996, 0.1537], ["N", "8f", 0.2314, 0.2454, 0.3801], ["H", "8f", 0.0253, 0.3481, 0.7863], ["H", "8f", 0.1043, 0.0204, 0.5604], ["H", "8f", 0.1938, 0.365, 0.9873]], "relaxed_in": "r²SCAN+rVV10", "starting_structure": "a measured one from the Crystallography Open Database"}, "values": {"refractive_index_at_long_wavelengths": 1.78, "electronic_permittivity": 3.16, "refractive_index_at_589_nm": 1.83, "refractive_index_at_589_nm_by_polarisation": {"at 19° from c": 1.63, "along b": 1.69, "at 40° from a": 2.13}, "birefringence_at_long_wavelengths": 0.453, "birefringence_at_589_nm": 0.497, "abbe_number": 20, "onset_of_direct_absorption_at_1_per_μm_eV": 4.68, "onset_above_band_gap_eV": 0.0, "onset_of_direct_absorption_at_10_per_μm_eV": 4.69, "direct_absorption_at_589_nm_per_μm": 0, "efficiency_of_an_ideal_solar_cell_0.5_μm_thick_by_direct_absorption_percent": 0.0}, "ground_state": {"method": "r²SCAN+rVV10", "program": "dft", "energy_above_hull_meV_per_atom": 141, "magnetic_order": "none"}, "notes_on_the_results": {"notes": ["Every transition is moved up by 0.86 eV, which makes the least direct gap 4.68 eV, as in HSE06. That is also its band gap.", "The transition across r²SCAN+rVV10's least direct gap, at a point near k = (0.5, 0, 0), is weak: its Kane energy 2|p|²/m is 0.96 eV, as a mean over polarisations. That is summed over the 2 transitions within about 0.03 eV of the lowest. The first transition at that point whose mean Kane energy is 1 eV or more lies 0.22 eV higher. But absorption is strong just above that gap, so the transition across the least direct gap doesn't describe the edge.", "The polarisations' onsets lie close together: their spread, from where one reaches 1 per μm to where all do, is 0.06 eV.", "Up to 12 eV, the mean ε₂, smoothed by 0.1 eV, has peaks of 7.9 at 5.3 eV, 3.3 at 7.9 eV and 3.4 at 8.6 eV.", "The onsets share the error of HSE06's gap. In our tests on crystals other than halides to which it gave 4 to 6 eV, HSE06 missed 14 measured band gaps by 0.4 eV on average, nearly always too narrow, and 28 edges of absorption by as much, either way."]}, "run_times": {"this_property": ["HSE06 single point with band energies (78 atoms, 5 k-points, bands at 7 k-points): 41 s on 32 vCPUs (AMD EPYC).", "r²SCAN+rVV10 single point with independent-particle optics (78 atoms, 24 k-points, 12-point k-mesh for the optics, 386 bands, k·p interpolation between the k-points): 72 s on 16 vCPUs (AMD EPYC).", "r²SCAN+rVV10 single point with independent-particle optics (78 atoms, 24 k-points, 1 k-point for the optics, 128 empty bands): 67 s on 16 vCPUs (AMD EPYC).", "Together these used 59 vCPU-minutes."]}}